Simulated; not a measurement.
{"material": "amorphous SiO₂/largely crystalline HfO₂ with an oxide layer of 75% Mo and 25% Ta", "family": "dipole layers between amorphous silica and largely crystalline hafnia", "design": {"dopant": "Ta", "codopant": "Mo", "share": 75}, "added_cations_1e14_per_cm2": {"Mo": 5.44, "Ta": 1.81}, "method": "Learned potentials made this structure. NEP89 quenched the two films, and PET-MAD relaxed them, and then, with every mass set to 25 u, melted the middle of the stack at 5000 K, held it at 3200 K for 4.5 ps, cooled it to 1400 K in 9 ps and then to 100 K, and relaxed it. r²SCAN at 500 eV (PAW, Γ point, dipole correction) then relaxed it for up to 12 steps, towards 0.12 eV/Å. Atoms tagged 0 stayed where the potentials put them, and those tagged 2 moved as one body. The undoped stacks' and crystalline oxides' values were calculated beforehand in the DFT code, with the same PAW files. A threshold shift is the vacuum step of a blank, which is the same stack with a layer of HfO₂, less this stack's.", "check_against_measurements": "This method missed its check: for six elements, differences between mean shifts were 0.32 V off, where 0.25 was allowed and predicting no change gives 0.44. That supports a large change's direction, and not its size. The other quantities are unchecked. No measured shift was compared for Mo.", "limits": "There is no silicon channel, gate metal or fixed charge, and the layer was put at the interface by hand. The potentials have no explicit long-range electrostatics. PET-MAD's energies favour large dipoles more than r²SCAN's do, so it probably exaggerates differences between layers. The slab's free faces can set its gap. The melt's height is fixed by an assumed volume for each oxide, which the added thickness mostly repeats.", "note": "This is one small glass. Its step scatters from glass to glass by 0.6 to 1.2 V, depending on the layer, so only the mean of many is a prediction. A state's shares are as the DFT code divides it among the atoms, and another division would give other shares.", "zero_of_the_shifts": "The blank only adds HfO₂ to HfO₂, which should shift nothing, yet its vacuum step lies 0.26 ± 0.05 V from that of the stack with no layer, for an unknown cause. So the zero of these shifts is unsure by about that much, and those from the blank were mostly more negative than the measured ones.", "threshold_shift_of_all_cells_V": {"mean": -0.42, "standard_error": 0.08, "cells": 127, "mean_from_the_stack_with_no_layer": -0.156}, "r2SCAN": {"vacuum_step_hafnia_less_silica_eV": -0.633, "slab_gap_eV": 2.28, "highest_filled_state_shares": {"O": 0.95, "Si": 0.0, "Hf": 0.05, "Ta": 0.0, "Mo": 0.0}, "lowest_empty_state_shares": {"O": 0.37, "Si": 0.0, "Hf": 0.03, "Ta": 0.01, "Mo": 0.59}, "threshold_shift_V": -1.07, "largest_force_left_eV_per_angstrom": 0.546, "dopants": {"Mo": {"effective_coordination_number": 4.08, "oxygen_bond_angstrom": 1.804, "share_of_its_oxygens_on_Si": 0.04, "share_of_its_oxygens_on_Hf": 0.65}, "Ta": {"effective_coordination_number": 4.34, "oxygen_bond_angstrom": 1.894, "share_of_its_oxygens_on_Si": 0.2, "share_of_its_oxygens_on_Hf": 0.6}}, "Si_O_Si_bridges": 46, "oxygens_on_one_Si": 4, "O_O_bonds": 0}, "structure_from_the_learned_potentials": {"cell_angstrom": [10.5, 10.5, 30.0], "elements": "O O O O O Si Si Si Si O Si Si O O O O O O O O Si Si O O Si Si O O O O Si O O Si Si O O Si O O Si Si Si Si O Si O O O O O O Si Si O O O Si O O O O O Si O O O O O Si O O Hf O Hf Hf Hf Hf O O O O O O O O O O O Hf O O O O O O O O O O O O O O Hf Hf Hf O O O O O Hf Hf Hf O O O O O Hf Hf Hf Hf Hf Hf O Hf O Hf Hf O O O O O Hf Hf O O Hf O O O O O O O O O O O O O Ta Mo O Mo Mo O O O O O Mo Ta O O Mo O O O O Mo O", "tags": "0110100111100100111001010110001111000011111110111000011100000000001110012211112111212112212221211212122112122121212112121221222211221111212221121111111111111111111111111111111", "positions_angstrom": [[1.5, 6.109, 8.356], [0.267, 1.657, 11.446], [9.558, 9.843, 11.67], [9.453, 1.032, 5.029], [9.952, 7.33, 12.337], [4.208, 8.184, 6.034], [9.647, 2.476, 5.824], [9.288, 5.906, 12.803], [9.554, 8.329, 11.108], [4.026, 9.668, 10.725], [7.472, 4.153, 9.304], [3.072, 6.487, 8.222], [7.533, 4.379, 7.725], [10.077, 4.735, 11.973], [8.498, 3.562, 5.41], [2.8, 2.696, 7.348], [2.19, 1.432, 9.623], [1.072, 3.738, 10.128], [5.566, 7.123, 11.403], [9.347, 2.106, 7.387], [7.524, 4.675, 6.138], [10.144, 4.441, 10.385], [7.769, 8.031, 7.467], [5.497, 2.521, 12.183], [6.704, 9.218, 7.497], [0.139, 6.912, 8.718], [6.964, 5.584, 9.86], [3.265, 4.152, 5.263], [8.193, 6.123, 5.754], [9.105, 8.671, 5.227], [1.594, 2.348, 10.809], [2.525, 9.886, 13.158], [9.189, 0.638, 9.519], [6.587, 1.97, 11.099], [9.963, 10.041, 5.54], [0.976, 9.902, 5.021], [5.645, 8.907, 6.312], [2.952, 1.328, 8.212], [6.132, 0.533, 10.566], [2.79, 2.628, 11.875], [7.087, 6.674, 11.037], [4.147, 6.333, 11.174], [9.388, 0.856, 11.109], [4.14, 3.408, 12.353], [9.836, 5.776, 9.529], [2.338, 2.895, 5.791], [8.022, 7.942, 10.66], [3.663, 6.622, 9.693], [6.48, 2.989, 9.832], [3.351, 7.867, 7.387], [0.69, 3.065, 5.659], [9.98, 10.101, 7.162], [4.397, 5.188, 5.902], [5.068, 10.276, 9.637], [5.844, 9.095, 8.869], [4.273, 1.967, 19.084], [5.934, 4.643, 5.698], [2.359, 10.478, 5.636], [3.961, 5.355, 7.47], [3.424, 9.337, 5.214], [2.252, 0.192, 7.268], [2.692, 1.472, 5.041], [4.458, 0.77, 8.476], [8.807, 7.499, 6.36], [10.143, 7.243, 7.224], [4.354, 6.725, 5.287], [0.048, 8.158, 9.787], [8.875, 3.576, 9.902], [1.705, 6.341, 16.892], [9.003, 0.622, 7.944], [7.481, 0.161, 7.514], [3.142, 7.17, 12.157], [3.961, 5.026, 24.551], [5.111, 3.275, 24.976], [7.749, 8.58, 20.732], [7.035, 5.296, 16.312], [0.021, 5.864, 17.993], [2.975, 1.254, 20.842], [10.361, 3.284, 24.979], [5.134, 8.706, 13.874], [1.627, 6.806, 21.267], [7.1, 6.781, 21.409], [2.669, 3.282, 24.926], [4.008, 4.694, 19.269], [5.431, 5.026, 23.162], [4.047, 3.838, 13.913], [0.006, 4.227, 16.918], [5.43, 8.528, 23.159], [10.357, 10.283, 24.974], [10.107, 3.743, 15.138], [7.916, 10.282, 24.925], [7.958, 8.532, 22.968], [5.432, 1.529, 23.157], [9.195, 3.398, 20.977], [2.666, 10.279, 24.922], [1.505, 10.203, 21.322], [10.458, 8.0, 17.757], [2.71, 1.534, 22.967], [9.656, 8.702, 20.492], [2.708, 8.533, 22.962], [6.786, 2.126, 19.211], [5.108, 10.278, 24.972], [5.106, 6.776, 24.974], [3.461, 4.165, 16.608], [2.274, 8.144, 17.266], [1.296, 10.284, 23.449], [7.908, 1.667, 20.892], [7.959, 5.03, 22.97], [10.357, 6.78, 24.976], [9.137, 2.671, 18.242], [7.914, 6.785, 24.925], [9.188, 5.816, 19.532], [6.55, 3.278, 23.45], [0.263, 10.056, 19.607], [1.3, 3.285, 23.451], [7.015, 10.363, 21.276], [10.443, 1.728, 14.982], [7.961, 1.534, 22.969], [8.552, 6.48, 16.948], [7.918, 3.282, 24.926], [2.592, 5.117, 20.829], [3.959, 8.527, 24.548], [9.209, 8.531, 24.553], [7.974, 5.036, 20.82], [6.546, 6.778, 23.45], [9.212, 5.03, 24.554], [2.665, 6.783, 24.918], [3.964, 1.528, 24.55], [4.04, 10.111, 20.805], [0.238, 2.945, 19.733], [6.547, 10.279, 23.45], [0.18, 8.533, 23.163], [6.635, 3.311, 21.322], [0.053, 0.366, 17.641], [4.134, 3.138, 21.264], [7.384, 0.96, 16.624], [9.213, 1.533, 24.554], [2.98, 8.424, 20.738], [0.182, 1.537, 23.163], [2.71, 5.028, 22.965], [1.294, 6.782, 23.446], [1.424, 4.477, 14.54], [8.289, 9.431, 18.411], [0.18, 5.032, 23.161], [4.22, 6.664, 20.953], [6.406, 4.982, 19.495], [8.132, 3.56, 15.86], [3.558, 7.436, 18.761], [1.57, 1.479, 19.438], [6.159, 3.665, 17.292], [8.086, 1.671, 11.703], [4.253, 4.769, 11.475], [9.649, 1.08, 20.266], [4.14, 8.601, 16.443], [5.218, 6.602, 19.191], [3.069, 4.867, 15.147], [7.738, 5.937, 12.315], [5.377, 7.772, 15.471], [8.774, 8.461, 17.044], [3.683, 6.536, 14.976], [9.3, 9.376, 15.721], [6.862, 8.444, 16.132], [5.558, 6.393, 17.235], [1.169, 4.765, 19.322], [7.573, 2.435, 17.402], [3.788, 8.935, 12.479], [6.215, 6.196, 14.784], [6.301, 8.058, 19.356], [0.906, 0.598, 16.105], [9.312, 5.442, 14.327], [1.564, 9.435, 15.815], [1.537, 3.299, 21.336], [2.265, 1.513, 16.48], [5.146, 3.306, 19.783], [1.946, 9.108, 19.041]]}, "structure_after_r2SCAN": {"cell_angstrom": [10.5, 10.5, 30.0], "elements": "O O O O O Si Si Si Si O Si Si O O O O O O O O Si Si O O Si Si O O O O Si O O Si Si O O Si O O Si Si Si Si O Si O O O O O O Si Si O O O Si O O O O O Si O O O O O Si O O Hf O Hf Hf Hf Hf O O O O O O O O O O O Hf O O O O O O O O O O O O O O Hf Hf Hf O O O O O Hf Hf Hf O O O O O Hf Hf Hf Hf Hf Hf O Hf O Hf Hf O O O O O Hf Hf O O Hf O O O O O O O O O O O O O Ta Mo O Mo Mo O O O O O Mo Ta O O Mo O O O O Mo O", "tags": "0110100111100100111001010110001111000011111110111000011100000000001110012211112111212112212221211212122112122121212112121221222211221111212221121111111111111111111111111111111", "positions_angstrom": [[1.5, 6.109, 8.356], [0.278, 1.693, 11.437], [9.569, 9.884, 11.658], [9.453, 1.032, 5.029], [10.023, 7.399, 12.274], [4.208, 8.184, 6.034], [9.647, 2.476, 5.824], [9.333, 6.022, 12.807], [9.584, 8.387, 11.063], [3.999, 9.679, 10.728], [7.507, 4.161, 9.31], [3.072, 6.487, 8.222], [7.533, 4.379, 7.725], [10.061, 4.797, 12.005], [8.498, 3.562, 5.41], [2.8, 2.696, 7.348], [2.183, 1.469, 9.615], [1.095, 3.797, 10.172], [5.598, 7.146, 11.381], [9.347, 2.106, 7.387], [7.524, 4.675, 6.138], [10.163, 4.496, 10.423], [7.769, 8.031, 7.467], [5.506, 2.537, 12.174], [6.704, 9.218, 7.497], [0.158, 6.946, 8.719], [7.024, 5.585, 9.898], [3.265, 4.152, 5.263], [8.193, 6.123, 5.754], [9.105, 8.671, 5.227], [1.607, 2.385, 10.81], [2.285, 9.736, 13.042], [9.196, 0.66, 9.515], [6.593, 1.973, 11.093], [9.963, 10.041, 5.54], [0.976, 9.902, 5.021], [5.645, 8.907, 6.312], [2.952, 1.328, 8.212], [6.124, 0.54, 10.561], [2.815, 2.649, 11.868], [7.128, 6.718, 11.041], [4.186, 6.349, 11.154], [9.399, 0.893, 11.103], [4.166, 3.45, 12.314], [9.86, 5.836, 9.572], [2.338, 2.895, 5.791], [8.056, 7.978, 10.619], [3.671, 6.653, 9.684], [6.519, 2.989, 9.82], [3.351, 7.867, 7.387], [0.69, 3.065, 5.659], [9.98, 10.101, 7.162], [4.397, 5.188, 5.902], [5.055, 10.27, 9.647], [5.842, 9.099, 8.869], [4.189, 2.506, 19.65], [5.934, 4.643, 5.698], [2.359, 10.478, 5.636], [3.961, 5.355, 7.47], [3.424, 9.337, 5.214], [2.252, 0.192, 7.268], [2.692, 1.472, 5.041], [4.458, 0.77, 8.476], [8.807, 7.499, 6.36], [10.143, 7.243, 7.224], [4.354, 6.725, 5.287], [0.074, 8.229, 9.74], [8.923, 3.611, 9.9], [1.674, 7.0, 17.78], [9.003, 0.622, 7.944], [7.481, 0.161, 7.514], [3.173, 7.115, 12.175], [3.809, 5.615, 25.065], [4.959, 3.864, 25.49], [7.542, 9.14, 21.224], [6.799, 5.796, 16.798], [-0.149, 6.494, 18.526], [2.824, 1.898, 21.36], [10.209, 3.874, 25.494], [4.961, 8.903, 13.966], [1.492, 7.375, 21.78], [6.917, 7.365, 21.951], [2.517, 3.872, 25.441], [3.842, 5.282, 19.639], [5.28, 5.615, 23.676], [4.046, 3.966, 13.85], [-0.102, 5.05, 17.226], [5.278, 9.117, 23.674], [10.206, 10.873, 25.489], [9.983, 4.267, 15.565], [7.764, 10.871, 25.44], [7.806, 9.121, 23.482], [5.28, 2.118, 23.671], [8.975, 3.991, 21.488], [2.514, 10.869, 25.437], [1.338, 10.821, 21.838], [10.164, 8.569, 18.131], [2.558, 2.124, 23.482], [9.422, 9.332, 20.946], [2.556, 9.122, 23.477], [6.7, 2.751, 19.685], [4.956, 10.868, 25.486], [4.954, 7.366, 25.489], [3.577, 4.442, 16.629], [2.154, 8.798, 17.778], [1.144, 10.874, 23.964], [7.702, 2.247, 21.409], [7.807, 5.62, 23.484], [10.205, 7.37, 25.49], [9.083, 3.38, 18.671], [7.762, 7.374, 25.44], [9.024, 6.44, 20.068], [6.398, 3.868, 23.964], [0.098, 10.688, 20.17], [1.148, 3.874, 23.966], [6.831, 10.933, 21.771], [10.188, 2.241, 15.484], [7.809, 2.123, 23.483], [8.27, 7.027, 17.389], [7.766, 3.871, 25.441], [2.437, 5.676, 21.306], [3.807, 9.117, 25.062], [9.057, 9.12, 25.068], [7.775, 5.653, 21.306], [6.394, 7.367, 23.965], [9.06, 5.62, 25.068], [2.513, 7.372, 25.433], [3.812, 2.117, 25.065], [3.852, 10.728, 21.328], [0.053, 3.534, 20.302], [6.395, 10.869, 23.964], [0.028, 9.122, 23.678], [6.41, 3.887, 21.811], [-0.183, 0.886, 18.189], [3.924, 3.875, 21.715], [7.37, 1.561, 17.122], [9.061, 2.123, 25.069], [2.824, 9.035, 21.24], [0.03, 2.126, 23.678], [2.558, 5.617, 23.48], [1.143, 7.371, 23.961], [1.415, 4.641, 14.854], [7.97, 9.997, 18.771], [0.028, 5.622, 23.676], [4.0, 7.239, 21.268], [6.264, 5.556, 19.925], [8.017, 4.169, 16.323], [3.684, 8.488, 19.141], [1.409, 2.064, 19.961], [6.003, 4.167, 17.773], [8.089, 1.685, 11.692], [4.311, 4.768, 11.378], [9.427, 1.707, 20.723], [3.804, 8.902, 16.505], [4.987, 7.186, 19.504], [3.128, 5.015, 15.126], [7.77, 6.052, 12.36], [5.155, 8.13, 15.657], [8.492, 9.012, 17.445], [3.528, 6.73, 15.052], [9.014, 9.953, 16.129], [6.554, 8.926, 16.344], [5.252, 6.889, 17.573], [0.97, 5.319, 19.84], [7.493, 3.042, 17.896], [3.687, 8.932, 12.478], [6.074, 6.535, 15.15], [6.324, 8.394, 19.751], [0.632, 1.148, 16.637], [9.401, 5.726, 14.362], [1.326, 10.03, 16.271], [1.368, 3.862, 21.862], [1.975, 2.09, 17.018], [5.009, 3.931, 20.245], [1.642, 9.533, 19.61]]}, "run_times": ["melt and quench of 2 cells with the learned potential PET-MAD, 64 runs (175 atoms): 2,414 to 6,155 s each on 4 vCPUs (AMD EPYC, Intel Xeon).", "r²SCAN relaxation, 128 runs (175 atoms): 132 to 1,248 s each on 16 vCPUs (AMD EPYC, Intel Xeon).", "HSE06 single point, 4 runs (175 atoms): 655 to 1,782 s each on 16 vCPUs (AMD EPYC, Intel Xeon)."]}